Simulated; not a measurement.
{"fragment": "H", "formula": "H", "covered_by": "Al(CH3)*, 6 in the cell, or 5.9 a nm²", "face": "RhAl(110)", "about": "Part of a network of reactions for the thermal atomic layer deposition of RhAl on itself. The slab was cut from the crystal at rev-vdW-DF2's lattice (a = 2.990 Å), and is 6.4 Å thick, with its lowest 50% of atoms held and Al and Rh outermost. In rev-vdW-DF2 it had the lowest surface energy of 8 endings of 5 low-index faces that aren't polar, each in its smallest cell, at chemical potentials midway between those of the film's equilibria with its two neighbouring solids. In rev-vdW-DF2's tests of this slab with Cl, CO and an adatom, a finer k-mesh than the energies' moved an energy of adsorption by up to 0.04 eV (2.3%), a wider cell (where the site was the same) by 0.009 eV (0.5%), and more held layers by 0.06 eV (3.7%), where the percentages are of those energies' mean size.", "method": "Plane-wave PAW DFT in our DFT code. rev-vdW-DF2 made the structures and vibrations, from starts that learned potentials proposed, and r²SCAN+rVV10, optB88-vdW and RPBE are single points on those structures. optB88-vdW is close kin to rev-vdW-DF2, so their agreement shows little. RPBE has no dispersion, so it binds large fragments too weakly, to the slab and to each other. A star marks what is adsorbed. Energies are electronic, with no zero-point energy unless they say so. PET-MAD ran with D3 dispersion. The slab is Al32Rh32, with its lowest 32 atoms held, in a cell of 1.01 nm² by 25 Å, with a dipole correction. Its k-mesh is 2×2 shifted for structures and 3×3 for energies, which are extrapolated from a Gaussian smearing of 0.2 eV. Each energy had a search for lower electronic states. rev-vdW-DF2's also tested for a magnet, and the other methods have spin only where it found one. In a bond or a structure the slab's atoms are marked (s) and the layer's (l), and z is from the slab's highest atom under the layer alone. Atoms count as bonded within 1.22 times the sum of their covalent radii plus 0.1 Å, and hollows of different stacking aren't told apart. Wavenumbers are with the slab held still, so by the reduced mass the stretch of a bond to one of its atoms is too low, by up to about half where that atom is much the lighter. The layer is held still too, so the stretch of a heavy atom's bond to one of its light atoms can be several times too low. The layer's copies are spectators, and whatever the equation names is added to them. Every structure has that same count, which stay whole on the slab but are arranged anew, and its energy is taken against the layer alone, as its own search arranged it, which needn't be the lowest way. What is added can squeeze the spectators into the rest of a small cell, which can cost more than on a wide face at this coverage. Only a metal atom that is added, bare or in a complex, may bond to spectators, and not if one of its ligands is their like. Any other bond to one counts as another species, and so as another step. Whether such a layer would form, or last at a process's temperature, isn't tested here.", "the_layer_alone_in_rev-vdW-DF2": {"copies_by_their_bonds": {"Al to 2 Al and 2 Rh": 6}}, "known_errors": ["Against 9 binding energies of H, O and small molecules on Ru, Rh and Ir, derived from measurements, the mean absolute error was 0.33 eV (29% of the mean size) in rev-vdW-DF2, 0.49 (43%) in r²SCAN+rVV10, 0.33 (29%) in optB88-vdW and 0.29 (25%) in RPBE. In rev-vdW-DF2, all of them were too strong. RPBE's error is mostly that of NH₃ and two alkanes, which it binds too weakly or not at all. In rev-vdW-DF2, 7 differences between them of over 0.2 eV (0.61 on average) were 25% off, and 100% had the right sign. So rev-vdW-DF2 missed our pass mark (0.2 eV and 25%, with differences under 50% off and 85% right in sign). Trends between faces are barely tested. No measured case had a halogen, a precursor or a large ligand, or was on Mo or a compound.", "That check is of clean faces. Among spectators only two values were checked, water's binding among O on Ru and CO's barrier to burning among O on Rh (with 0.44 of a layer, against the measured 0.5), and the mean absolute error was 0.18 eV (20% of the mean size) in rev-vdW-DF2, 0.33 (37%) in r²SCAN+rVV10, 0.18 (21%) in optB88-vdW and 0.27 (30%) in RPBE. These are too few for a pass.", "A lower arrangement may exist. A fragment that is no step's reactant has seldom had such a start.", "Of 161 random states and tops on covered faces, a search twice as long from another seed found one lower by over 0.1 eV for 29 (18%), by 1.12 eV at most, and only a higher one for 25. It found one for 1 of the 2 that had none.", "In 14 random cases with no spin in the narrower cells, VASP's r²SCAN+rVV10 gave the saddles' heights over their two ends within 0.008 eV of this program's on average (1.0% of their mean size), and 0.04 eV at worst."], "search": "The learned potential PET-MAD relaxed 72 starts, and then 48 changes to the lowest. Some were set aside, as it bonded to a spectator (23 starts); a spectator broke up (11 starts). Another learned potential relaxed the lowest again. DFT relaxed 4 of the proposed structures.", "reaction": "0.5 H2(g) → H*", "its_energy_eV": {"covered": {"rev-vdW-DF2": 0.0, "r²SCAN+rVV10": -0.1, "optB88-vdW": 0.08, "RPBE": 0.12, "range": "0.22 eV, of values near zero (0.18 eV without RPBE)", "signs": "differ"}, "clean": {"rev-vdW-DF2": -0.49, "r²SCAN+rVV10": -0.6, "optB88-vdW": -0.43, "RPBE": -0.37}}, "rise_from_the_clean_face_eV": {"rev-vdW-DF2": 0.5, "r²SCAN+rVV10": 0.5, "optB88-vdW": 0.51, "RPBE": 0.49, "range": "0.02 eV, 4% of their mean size (0.01 eV without RPBE)", "signs": "agree"}, "in_rev-vdW-DF2": {"bonded": "H to 2 Rh", "bonded_on_the_clean_face": "H to 1 Al and 2 Rh", "bonds_to_the_slab_Å": {"H1–Rh(s)": [1.83, 1.84]}, "bader_charge_e": -0.28, "work_function_eV": {"the_layer_alone": 3.98, "with_it": 3.9}, "wavenumbers_cm-1": "383 847 1072", "to_the_nearest_spectators_Å": ["H1–Al(l) 3.02", "H1–Al(l) 3.02", "H1–Al(l) 4.00"], "structure_Å": "H1 0.00 0.00 0.88; Rh(s) -0.60 -1.41 -0.14; Rh(s) 1.12 1.05 -0.14; Al(l) 1.90 2.13 1.85; Al(l) -1.31 -2.53 1.85; Al(l) -3.03 2.43 1.84"}, "run_times": ["a search for a fragment's layers with the learned potential PET-MAD (124 atoms): 4,062 s on 16 vCPUs (AMD EPYC).", "anneals by molecular dynamics, and relaxations with a learned potential, and not DFT (94 atoms): 53 s on one shared H100.", "relaxations with a learned potential, and not DFT, 2 runs (94 to 95 atoms): 1 to 2 s each on one shared H100.", "rev-vdW-DF2 relaxation of a slab in our DFT code, 9 runs (94 to 95 atoms): 91 to 224 s each on 16 vCPUs (AMD EPYC, Intel Xeon).", "rev-vdW-DF2 single point on a slab in our DFT code, with a search for lower electronic states, 3 runs (94 to 95 atoms): 23 to 269 s each on 16 vCPUs (AMD EPYC, Intel Xeon).", "a search for a fragment's poses with the learned potential PET-MAD (65 atoms): 48 s on 16 vCPUs (Intel Xeon).", "a search for a fragment's poses among spectators with the learned potential PET-MAD (95 atoms): 299 s on 16 vCPUs (Intel Xeon).", "r²SCAN+rVV10 single point on a slab in our DFT code, with a search for lower electronic states, 2 runs (94 to 95 atoms): 95 to 149 s each on 16 vCPUs (AMD EPYC).", "optB88-vdW single point on a slab in our DFT code, with a search for lower electronic states, 2 runs (94 to 95 atoms): 33 to 48 s each on 16 vCPUs (AMD EPYC).", "RPBE single point on a slab in our DFT code, with a search for lower electronic states, 2 runs (94 to 95 atoms): 32 to 44 s each on 16 vCPUs (AMD EPYC).", "rev-vdW-DF2 force constants of an adsorbate by finite differences in our DFT code (95 atoms): 157 s on 16 vCPUs (Intel Xeon)."]}